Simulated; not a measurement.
{"formula": "PtB", "space_group": "I4/mmm", "property": "electric field gradients and quadrupole couplings", "method": {"name": "r²SCAN", "program": "dft", "known_error": "In our tests on 74 crystals, 83 quadrupole couplings of various elements lay typically 10% from the measured ones, and within 25% four times in five, though small ones can be far off."}, "notes": ["The gradients are for atoms at rest. Vzz is the tensor's principal value of largest size. A coupling is the size of eQVzz/h, for the isotope's tabulated quadrupole moment Q (Stone, IAEA, INDC(NDS)-0833, 2021).", "Spin–orbit coupling is left out, which can move the gradients at and beside Pt. In our tests it moved some heavy elements' by next to nothing, and Bi's in Bi₂Se₃ by over half."], "structure": {"cell": {"a": 3.817, "c": 7.508}, "sites": [["Pt", "4d", 0, 0.5, 0.25], ["B", "4e", 0, 0, 0.1137]], "relaxed_in": "r²SCAN", "starting_structure": "a calculated one from the Alexandria database"}, "values": {"sites": {"Pt": {"Vzz_1e21_V_per_m2": null}, "B": {"Vzz_1e21_V_per_m2": -1.73, "asymmetry": 0.0, "Vzz_axis": "along c (towards a neighbouring B)", "isotope": "11B", "quadrupole_coupling_size_MHz": 1.7, "highest_NQR_line_MHz": 0.85}}}, "ground_state": {"method": "r²SCAN", "program": "dft", "energy_above_hull_meV_per_atom": 0, "magnetic_order": "none"}, "notes_on_the_results": {"notes": ["In 10²¹ V/m², Vzz comes out as +31.4 (asymmetry 0.00) at Pt. That isn't given as a value, since this run lacks the harder PAW data that we use for that element.", "By Löwdin's projections, B's p orbital along the axis of Vzz holds 1.01 electrons, and the two across it 0.77 each on average. These counts move charge from anions to cations, so they compare only between sites with like neighbours, and to about 0.03 electron. In our tests such counts followed large changes of a gradient, but not always those of about 10%."]}, "run_times": {"this_property": ["r²SCAN single point with electric field gradients (4 atoms, 18,000 k-points): 8 s on 16 vCPUs (AMD EPYC).", "r²SCAN single point with electric field gradients (4 atoms, 7,776 k-points): 15 s on 4 vCPUs (AMD EPYC).", "r²SCAN single point (4 atoms, 3,888 k-points): 12 s on 4 vCPUs (AMD EPYC).", "Together these used 3.9 vCPU-minutes."]}}